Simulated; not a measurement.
{"formula": "CaAl2TeO6", "space_group": "C2/c", "property": "band gap under pressure", "method": {"name": "r²SCAN, from cells of slightly less and more volume with the shape and atoms relaxed, at 0 K", "program": "dft", "known_error": "In our tests of r²SCAN on nine mostly stiff crystals without moments, the gap's dE/d ln V was on average 1.0 eV from the measured one and its dE/dP 7 meV per GPa, though a soft crystal's error per GPa can be many times that."}, "notes": ["The slopes leave out spin–orbit coupling, which can change them.", "The remaining notes are on the crystal's structure and ground state.", "The gap in r²SCAN is typically 20 to 30% too narrow, by our tests."], "caution": "Some of these results are doubtful; see the notes after them.", "structure": {"cell": {"a": 10.32, "b": 9.212, "c": 5.808, "beta": 107.35}, "sites": [["Ca", "4e", 0, 0.1003, 0.25], ["Al", "8f", 0.2136, 0.4103, 0.2397], ["Te", "4e", 0, 0.7153, 0.25], ["O", "8f", 0.1054, 0.1307, 0.6658], ["O", "8f", 0.1179, 0.2586, 0.1002], ["O", "8f", 0.191, 0.458, 0.5154]], "relaxed_in": "r²SCAN", "starting_structure": "a calculated one from the Alexandria database"}, "values": {"gap_slope_with_pressure_meV_per_GPa": null, "gap_slope_with_log_volume_eV": null, "least_direct_gap_slope_with_log_volume_eV": null, "hydrostatic_bulk_modulus_GPa": 55.0}, "ground_state": {"method": "r²SCAN", "program": "dft", "energy_above_hull_meV_per_atom": 95, "band_gap_eV": 3.62, "band_gap_with_spin_orbit_eV": 3.59, "magnetic_order": "none"}, "notes_on_the_results": {"notes": ["With 2% less and more volume (steps of 0.02 in ln V), and the shape and atoms relaxed, the pressure changes by +1.20 and −1.00 GPa, which is a bulk modulus of 55.0 GPa. Each 1% of volume changes a by 0.54%, b by 0.24% and c by 0.39%, and the angles too.", "The r²SCAN gap changes by +41 meV when squeezed and by −28 meV when stretched. Those make no single slope. The squeezed side alone gives a dE/d ln V of −2.03 eV and the stretched side −1.41, and neither counts as a result.", "The least direct gap changes by +36 meV when squeezed and by −24 meV when stretched. Those make no single slope. The squeezed side alone gives a dE/d ln V of −1.78 eV and the stretched side −1.20, and neither counts as a result.", "A small strain leads to a lower energy, so the structure may be unstable, and these results are for it with its symmetry kept."]}, "run_times": {"this_property": ["r²SCAN relaxation in a fixed cell, 9 runs (20 atoms, 144 k-points): from 15 s (1 step) to 56 s (6 steps) on 16 vCPUs (Intel Xeon), summing to 5.0 min.", "r²SCAN single point with band energies, 3 runs (20 atoms, 36 k-points, bands at 63 k-points): 10 to 13 s each on 16 vCPUs (Intel Xeon), summing to 33 s.", "Together these used 88 vCPU-minutes."]}}